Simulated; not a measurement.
{"formula": "Ho3Al2", "space_group": "P4_2/mnm", "property": "surface energy and work function", "of": {"face": "(1 0 1)", "termination": "Ho, with Al at 0.19 Å beneath it as cut"}, "method": {"name": "r²SCAN on a slab", "program": "our DFT code", "known_error": "In our r²SCAN tests on four faces of Fe and Ni, work functions were 0.25 to 1.0 eV too low, and Fe's mean surface energy matched measurement; other magnets' are untested."}, "notes": ["The slab was started in the crystal's magnetic order, and no other was tried at the face.", "The surface stress is rough: in our test on one face of a metal, it went from 0.8 to 1.9 N/m with the mesh and the thickness.", "The cut breaks 18.7 Ho–Ho (3.49 to 3.86 Å) and 17.6 Ho–Al (3.09 to 3.29 Å) bonds per nm², for the two new faces together.", "The slab is bare and stoichiometric. A learned potential (PET-OMat) chose its cut and starting positions, from which r²SCAN relaxed it. A reconstruction may have been missed, and no other thickness was tried.", "The remaining notes are on the crystal's structure and ground state.", "Ho is calculated as trivalent, with its 4f electrons held in the core, so their moment and levels are left out. Its PAW file is pslibrary's, regenerated with an added f projector that was set by agreement with VASP."], "caution": "The crystal's structure or ground state is in some doubt; see the notes after the results.", "values": {"surface_energy_J_per_m2": 1.13, "work_function_eV": 3.34, "tensile_surface_stress_averaged_over_directions_N_per_m": 0.9, "outer_atoms_move_out_from_slab_middle_A": {"Ho": -0.1}}, "structure": {"cell": {"a": 8.17, "c": 7.557}, "sites": [["Ho", "4d", 0, 0.5, 0.25], ["Ho", "4f", 0.1511, 0.1511, 0], ["Ho", "4g", 0.2979, 0.7021, 0], ["Al", "8j", 0.3815, 0.3815, 0.1958]], "relaxed_in": "r²SCAN", "starting_structure": "a calculated one from the Materials Project", "slab": {"atoms": 40, "thickness_A": 11.1, "surface_cell": {"a": 8.17, "b": 11.13, "gamma": 90.0}}}, "ground_state": {"method": "r²SCAN", "program": "our DFT code", "energy_above_hull_meV_per_atom": 14, "magnetic_order_without_4f_moments": "antiferromagnetic"}, "notes_on_the_results": {"notes": ["The remaining notes are on the crystal's structure and ground state.", "Only some starts reach its moments, and DFT often gives such a metal moments that the real one lacks, so this one's may not be real. In the real crystal, ordered 4f spins can induce such weak moments, and set their order."]}, "run_times": {"this_property": ["The learned potential PET-OMat, first guess at the structure, which DFT may not use (20 atoms): 15 s on 4 vCPUs (AMD EPYC).", "The learned potential PET-OMat, screening and relaxations of candidate slabs, 4 runs: from 69 s (at most 179 atoms, 1 face) to 4.3 min (at most 96 atoms, 13 faces) on 16 vCPUs (AMD EPYC), summing to 8.1 min.", "Our DFT code, r²SCAN relaxation in a fixed cell, 4 runs (spin-polarised, cell with vacuum): from 4.0 min (40 atoms, 25 k-points, 6 steps) to 15 min (80 atoms, 15 k-points, 5 steps) on 16 vCPUs (AMD EPYC), summing to 33 min.", "Our DFT code, r²SCAN single point, 8 runs (spin-polarised): from 2.6 min (20 atoms, 441 k-points) to 25 min (80 atoms, 32 k-points, cell with vacuum) on 16 vCPUs (AMD EPYC), summing to 73 min.", "Together these used 30 vCPU-hours.", "These runs were for 4 cuts of its faces together."]}}